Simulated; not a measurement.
{"formula": "Sc2MnRh5B2", "space_group": "P4/mbm", "property": "surface energy and work function", "of": {"face": "(2 1 0)", "terminations": ["Rh2B2, with Rh at 0.22 Å beneath it as cut", "Sc, with Sc2MnRh3 at 0.73 Å beneath it as cut"]}, "method": {"name": "r²SCAN on a slab", "program": "dft", "known_error": "In our r²SCAN tests on four faces of Fe and Ni, work functions were 0.25 to 1.0 eV too low, and Fe's mean surface energy matched measurement; other magnets' are untested."}, "notes": ["The slab was started in the crystal's magnetic order, and no other was tried at the face.", "The surface stress is rough: in our test on one face of a metal, it went from 0.8 to 1.9 N/m with the mesh and the thickness.", "The moments are sizes, for each element's outermost atoms, however deep those lie. Each is within a sphere whose radius is about 0.4 of its atom's shortest bond, so a change in that bond at the face changes the value by that alone.", "The cut breaks 22.0 Sc–Rh (2.77 to 2.93 Å), 12.6 Rh–Rh (2.70 to 3.03 Å), 9.4 Mn–Rh (2.63 Å), 9.4 Sc–B (2.63 to 2.84 Å) and 6.3 Rh–B (2.17 to 2.24 Å) bonds per nm², for the two new faces together.", "The slab's two sides differ, so its energy and stress are their means, and any pair of numbers is in the order of the terminations.", "The slab is bare and stoichiometric. A learned potential (PET-OMat) chose its cut and starting positions, from which r²SCAN relaxed it, with its middle held. A reconstruction may have been missed, and no other thickness was tried.", "The remaining notes are on the crystal's structure and ground state.", "r²SCAN can give a metal moments that are too large, or that the real one lacks, and can choose the wrong order."], "caution": "The crystal's structure or ground state is in some doubt; see the notes after the results.", "values": {"mean_surface_energy_J_per_m2": 2.25, "work_function_eV": [4.71, 3.98], "mean_tensile_surface_stress_averaged_over_directions_N_per_m": 1.5, "outer_atoms_move_out_from_slab_middle_A": [{"Rh": -0.15, "B": {"least": -0.39, "greatest": -0.26}}, {"Sc": -0.33}], "moment_within_spheres_of_topmost_atoms_μB": [{"Mn": 4.15}, {"Mn": 4.22}], "their_moment_within_spheres_in_the_crystal_μB": [{"Mn": 3.89}, {"Mn": 3.89}]}, "structure": {"cell": {"a": 9.33, "c": 3.046}, "sites": [["Sc", "4g", 0.1757, 0.6757, 0], ["Mn", "2a", 0, 0, 0], ["Rh", "2c", 0, 0.5, 0.5], ["Rh", "8j", 0.0707, 0.2189, 0.5], ["B", "4g", 0.3752, 0.8752, 0]], "relaxed_in": "r²SCAN", "starting_structure": "a measured one from the Crystallography Open Database", "slab": {"atoms": 60, "thickness_A": 12.5, "surface_cell": {"a": 3.05, "b": 20.86, "gamma": 90.0}}}, "ground_state": {"method": "r²SCAN", "program": "dft", "energy_above_hull_meV_per_atom": 0, "magnetic_order": "ferromagnetic", "kind_of_order_is_decided_in_this_method": false}, "notes_on_the_results": {"notes": ["Another cut of this face gives 2.26 J/m², as the mean of its two sides.", "The remaining notes are on the crystal's structure and ground state.", "The magnetic order is undecided, since the lowest states are too close to rank with confidence."]}, "run_times": {"this_property": ["The learned potential PET-OMat, first guess at the structure, which DFT may not use (20 atoms): 10 s on 4 vCPUs (AMD EPYC).", "The learned potential PET-OMat, screening and relaxations of candidate slabs, 5 runs: from 31 s (at most 96 atoms, 1 face) to 1.7 min (at most 96 atoms, 7 faces) on 16 vCPUs, summing to 5.0 min.", "r²SCAN relaxation in a fixed cell, 6 runs (spin-polarised, cell with vacuum): from 98 s (40 atoms, 36 k-points, 4 steps) to 8.9 min (60 atoms, 24 k-points, 5 steps) on 16 vCPUs (AMD EPYC), summing to 26 min.", "r²SCAN single point, 9 runs (spin-polarised): from 45 s (20 atoms, 900 k-points) to 7.4 min (60 atoms, 54 k-points, cell with vacuum) on 16 vCPUs (AMD EPYC), summing to 29 min.", "Together these used 16 vCPU-hours.", "These runs were for 6 cuts of its faces together."]}}